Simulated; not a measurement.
{"formula": "CsK2UF6", "space_group": "R3", "property": "refractive index and optical absorption", "method": {"name": "r²SCAN+U by independent particles, moved to HSE06's gap, without excitons, local fields, phonons or spin–orbit coupling", "program": "dft", "known_error": "We have no test on magnets, and in our tests on 54 other crystals with direct gaps over 1.2 eV, it missed the refractive index measured below the gap by 3% on average."}, "notes": ["In a magnet one shift for all transitions is crude, and those within an ion's own shell, which colour many such crystals, are missing. With uranium, spin–orbit coupling could lower the edge by anything from almost nothing to about 1.2 eV, and no value from this spectrum is corrected for that. If p, d or f levels of uranium form a band edge, spin–orbit coupling mixes them, which can brighten a weak or forbidden transition, though not one that parity forbids, and can shrink the spread between polarisations. r²SCAN+U misplaces the f levels of uranium, so the transitions from or to them are unreliable.", "Spin–orbit coupling, which is left out, splits a partly filled f shell, and may change the gap and this spectrum markedly.", "The onsets share the error of HSE06's gap. We have no test on such magnets, and in our tests on four magnetic dioxides of actinides HSE06 missed the measured gap by 0.3 eV on average.", "The remaining notes are on the crystal's structure and ground state.", "The ground state's moments on uranium are the spins alone, without the orbital moments that spin–orbit coupling brings. The real moments on uranium, and their order, may be quite different, or they may vanish.", "In our tests on UO₂, CeO₂ and CeF₃, the gap in r²SCAN+U was about 1 to 3 eV too narrow (against the measured gaps in Chen and Kaltsoyannis, J. Phys. Chem. C 126, 11426, 2022; Lukens et al., Chemical Science, 2023; and Itoh et al., Journal of Luminescence, 2009).", "With spin–orbit coupling a gap in r²SCAN+U is usually too narrow, so it needn't be nearer the real one than the gap without.", "r²SCAN+U can choose the wrong magnetic order, or give one to a crystal that really has none."], "caution": "Some of these results are doubtful; see the notes after them.", "values": {"refractive_index_at_long_wavelengths": 1.48, "electronic_permittivity": 2.2, "refractive_index_at_589_nm": 1.51, "refractive_index_at_589_nm_by_polarisation": {"across c": 1.52, "along c": 1.5}, "birefringence_at_long_wavelengths": 0.007, "birefringence_at_589_nm": 0.014, "abbe_number": null, "onset_of_direct_absorption_at_1_per_μm_eV": 3.23, "onset_above_band_gap_eV": 1.59, "onset_of_direct_absorption_at_10_per_μm_eV": 3.81, "direct_absorption_at_589_nm_per_μm": 0.35, "efficiency_of_an_ideal_solar_cell_0.5_μm_thick_by_direct_absorption_percent": 8.3}, "structure": {"cell": {"a": 6.714, "c": 17.222}, "sites": [["Cs", "3a", 0, 0, 0], ["K", "3a", 0, 0, 0.2204], ["K", "3a", 0, 0, 0.7332], ["U", "3a", 0, 0, 0.5189], ["F", "9b", 0.0332, 0.3397, 0.1275], ["F", "9b", 0.1056, 0.7119, 0.2777]], "relaxed_in": "r²SCAN+U (U = 1 eV on uranium)", "starting_structure": "a calculated one from the Alexandria database"}, "ground_state": {"method": "r²SCAN+U", "program": "dft", "energy_above_hull_meV_per_atom": 54, "magnetic_order": "ferromagnetic", "kind_of_order_is_decided_in_this_method": false}, "notes_on_the_results": {"notes": ["Every transition is moved up by 0.70 eV, which makes the least direct gap 1.70 eV, as in HSE06. The band gap in HSE06 is 1.65 eV, and without a phonon or the flip of a spin nothing is absorbed between the two.", "The transition across r²SCAN+U's least direct gap, at Γ, is forbidden or nearly so: its Kane energy 2|p|²/m is under 0.01 eV. No transition at that point up to 3.0 eV higher has a mean Kane energy of 1 eV.", "Direct absorption that is under 1 per μm, but can still matter in a thick piece, begins at the least direct gap of 1.70 eV.", "Some polarisation reaches 1 per μm at 3.21 eV, and at 3.32 eV all of them do, a spread of 0.11 eV. By axis, it is first reached at 3.21 eV across c and 3.32 eV along c.", "Up to 9 eV, the mean ε₂, smoothed by 0.1 eV, has a peak of 0.64 at 3.9 eV.", "Light of 589 nm lies above the direct gap, so the index there is the real part of a complex one, which we haven't tested and which can change fast with the wavelength. The mean index rises by 0.0055 from 656 to 486 nm, for an Abbe number of 93.5, which doesn't count, since the crystal absorbs at or near those wavelengths.", "Sunlight (AM1.5G) offers 24.1 mA/cm² above the band gap of 1.65 eV, of which a film 500 nm thick on a mirror, with no reflection at its front, absorbs 6.9. With only the radiative loss of a perfect absorber with that gap, a film's efficiency would be 8.3%.", "The remaining notes are on the crystal's structure and ground state.", "The magnetic order is undecided, since the lowest states are too close to rank with confidence."]}, "run_times": {"this_property": ["HSE06 single point with band energies, 2 runs (10 atoms, 3×3×3 k-mesh, bands at 4 k-points, spin-polarised): 2.5 to 3.3 min each on 16 vCPUs (Intel Xeon).", "PBEsol+U single point, 4 runs (10 atoms, 16 k-points, spin-polarised): 11 s to 3.9 min each on 4 vCPUs (Intel Xeon), summing to 6.4 min.", "PBEsol+U search for the lowest filling of the orbitals (10 atoms, 16 k-points, spin-polarised, light settings): 6.7 min on 4 vCPUs (Intel Xeon).", "r²SCAN+U single point with independent-particle optics, 2 runs (10 atoms, 6×6×6 k-mesh, spin-polarised): 63 s (1 k-point for the optics, 27 empty bands) and 6.5 min (55 empty bands, k·p interpolation between the k-points) on 16 vCPUs (Intel Xeon).", "Together these used 4.4 vCPU-hours."]}}